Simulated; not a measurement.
{"formula": "CrFe2PtN", "space_group": "P4/mmm", "property": "magnetocrystalline anisotropy and orbital moments", "method": {"name": "r²SCAN with spin–orbit coupling, in the projected form, by second variation, summed by tetrahedra, without the spins' canting", "program": "dft", "known_error": "On 20 ferromagnetic metals in our tests, given their measured structures and orders, it had the measured easy direction for 16 and the anisotropy constant within a factor of two for 10, but another order can reverse its sign. r²SCAN has no unique form for spins that can tilt. On 60 random magnets with small cells, in the DFT code but with smearing, older PAW data and coarser k-meshes, the spin–orbit part in its multicollinear form, which we trust less, differed from the projected form's by a median of 21%, and had the other sign for 6."}, "notes": ["In the calculated order, spins are parallel out to 2.74 Å, and opposed in all of the Cr–Fe pairs at 2.76 Å and in none of the Cr–Cr pairs at 3.88 Å. The real crystal's pattern can be another.", "The anisotropy field is 2K/M, the magnetic hardness is √(K/μ₀M²), and the bound on the energy product is for a coercivity as large as that field.", "With so heavy an element, second variation can be a third off a self-consistent result.", "The anisotropy is for 0 K, and includes the dipolar energy. We haven't tested the orbital moments against measurements.", "The remaining notes are on the crystal's structure and ground state.", "r²SCAN can give a metal moments that are too large, or that the real one lacks, and can choose the wrong order."], "structure": {"cell": {"a": 3.88, "c": 3.931}, "sites": [["Cr", "1a", 0, 0, 0], ["Fe", "2e", 0, 0.5, 0.5], ["Pt", "1c", 0.5, 0.5, 0], ["N", "1b", 0, 0, 0.5]], "relaxed_in": "r²SCAN", "starting_structure": "a calculated one from the Alexandria database"}, "values": {"anisotropy_constant_MJ_per_m3": 6.27, "anisotropy_energy_meV_per_magnetic_atom": 0.77, "easy_axis": "c", "direction_is_clear_of_the_k_point_error": true, "anisotropy_field_T": 25, "magnetic_hardness_parameter": 4.45, "bound_on_the_energy_product_kJ_per_m3": 79, "spin_magnetisation_T": 0.63, "orbital_moments_μB": {"spins along c": {"Cr": 0.028, "Fe": 0.065, "Pt": 0.075, "N": 0.007}, "spins along a": {"Cr": 0.001, "Fe": 0.051, "Pt": 0.096, "N": 0.001}}}, "ground_state": {"method": "r²SCAN", "program": "dft", "energy_above_hull_meV_per_atom": 180, "magnetic_order": "ferrimagnetic"}, "notes_on_the_results": {"notes": ["Spin–orbit coupling is added to the collinear state by second variation. In r²SCAN the spin moments within atomic spheres are Cr −2.33, Fe 2.77, Pt 0.27, N 0.06 μB. The magnetic atoms are taken to be those of Cr and Fe.", "The easy axis is c. Spins at right angles to it, along a, cost 0.77 meV per magnetic atom more, so K = 6.27 MJ/m³, to within about 0.20 from the k-points and how they are summed.", "In meV per magnetic atom, the energy along a less that along c is made of +0.86 from spin–orbit coupling in second variation with smearing, −0.01 from removing the smearing and −0.07 from the dipolar fields between the atoms (without a sample's shape). Half the change in each element's spin–orbit energy is Cr −0.05, Fe +0.17, Pt +0.67, N −0.01. That splits what two elements cause together equally between them, and would add up to the first part if second order were exact.", "Orbital moments are means over a site's atoms, projected on orthogonalised (Löwdin) atomic orbitals, in second variation, and positive where parallel to the atom's spin.", "The dipolar part is summed over the spin density of the run without spin–orbit coupling. It leaves out each atom's field on itself, taking an atom to be all the points that lie nearest to it.", "In its projected form, r²SCAN sees the spin density only along the direction that is being tested, so a tilt of the spins away from that direction has no exchange field. Symmetry lets the spins cant when they lie along some of these directions. The projected form leaves out the energy of that canting, which can exceed the whole anisotropy, and reverse its sign.", "The finest k-mesh has 5,488 points. The directions' energies are summed on it by tetrahedra, which have no smearing but converge more slowly with the k-mesh. The density, the spin and orbital moments and the elements' shares have a Gaussian smearing of 0.1 eV. The PAW data and the cutoff, of 627 eV, are the defaults of the DFT code."]}, "run_times": {"this_property": ["r²SCAN single point (5 atoms, 686 k-points, spin-polarised): 18 s on 4 vCPUs (Intel Xeon).", "NumPy and SciPy, dipolar sum over the spin density: 3 s on 4 vCPUs (Intel Xeon).", "r²SCAN single point with force-theorem magnetic anisotropy, continued from the converged state (5 atoms, 686 k-points, 5,488-point k-mesh for the non-self-consistent bands, spin-polarised): 1.8 min on 4 vCPUs (Intel Xeon).", "Together these used 8.7 vCPU-minutes."]}}